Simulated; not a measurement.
{"formula": "C", "space_group": "Fd-3m", "property": "doping limits", "method": {"name": "r²SCAN supercells of the charged native defects, at one k-point, corrected for their size, and set against HSE06's band edges, with the energies of some that come near setting a limit from a larger supercell of 280 atoms", "program": "VASP 6.6.1, with our DFT code for the band edges and the permittivity, and pydefect 0.10.1 for the correction", "known_error": "Where two crystals' limits differed by 0.75 eV or more, the one with the lower value had reached the higher measured carrier density in 26 of 26 p-type pairs, mostly against three oxides, and 36 of 47 n-type ones, and in wide gaps the limits can be too hopeful by 0.7 eV or more."}, "notes": ["A limit is the Fermi level at which the first of these native defects costs nothing, and says nothing of whether a dopant dissolves or is shallow.", "The remaining notes are on the crystal's structure and ground state.", "A real form can lie above another if it is made at high pressure or temperature. DFT can also misrank two forms, as r²SCAN puts rutile above anatase, and hcp Co above bcc.", "The gap in r²SCAN is typically 20 to 30% too narrow, by our tests."], "caution": "The crystal's structure or ground state is in some doubt; see the notes after the results.", "values": {"host_band_gap_eV": 5.3, "p_type_limit_above_valence_band_eV": -2.45, "n_type_limit_below_conduction_band_eV": -1.04, "growth_for_these_limits": "that of the element itself"}, "structure": {"origin_choice": 2, "cell": {"a": 3.56}, "sites": [["C", "8a", 0.125, 0.125, 0.125]], "relaxed_in": "r²SCAN", "starting_structure": "a measured one from the Crystallography Open Database"}, "ground_state": {"method": "r²SCAN", "program": "our DFT code", "energy_above_hull_meV_per_atom": 113, "magnetic_order": "none"}, "notes_on_the_results": {"notes": ["The limits are from vacancies of C; interstitial C. Net charges are in brackets, with any spin. The elements' usual charges are no guide here, so each is taken with its electrons paired at growing charges of both signs, up to one that is too great for it, and beyond 4 only as far as its ions' full charges lead. Unpaired electrons are tried where one of those states has a level for them. A listed state needn't be the defect's stable one anywhere in the gap, and at a high charge may include carriers that the host traps beside it. A defect that rebuilds its bonds in a way that wasn't calculated may cost less, which would make a limit too hopeful. The supercell has 128 atoms, and its images lie 10.1 Å apart. There, at one mean-value k-point, away from Γ, VASP relaxed 32 defect structures with PBEsol, and then, with r²SCAN, each defect's best at each charge that it held. A relaxation stops, often at its first step in the second functional, once it is predicted to gain under 4 meV more in the first or 8 meV in the second, and that gain is counted. One that runs out of steps may have up to 50 meV left. The size correction (after Kumagai and Oba) uses a static permittivity of 5.8.", "Aligned by the mean electrostatic potential, HSE06's valence-band top lies 0.60 eV below r²SCAN's, and its conduction-band bottom 0.38 eV above r²SCAN's, whose gap is 4.32 eV with the supercell's settings.", "With r²SCAN, VASP also relaxed the defects that come within 0.2 eV of setting a limit in a larger supercell, of 280 atoms whose images lie 12.8 Å apart, and corrected them likewise. That changed their energies by −0.22 eV for the C vacancy (2+), −0.16 eV for the C vacancy (3−, spin 1/2) and −0.62 eV for the C vacancy (4−). The results include those changes, while the structures and the other defects' energies are the first cell's. The first cell alone gave a p-type limit of −2.56 eV and an n-type limit of −1.09 eV. In our tests, doubling the cell once more moved such defects' pinning levels by 0.03 eV on average, either way, and by 0.16 at most.", "p-type limit: −2.45 eV, counted from the valence-band top into the gap, and so inside the band. Only with the Fermi level there would the C vacancy (2+) cost nothing. This is with a chemical potential, counted from the element at 0 K, of 0.00 eV for C, in equilibrium with elemental C.", "In that growth, with the Fermi level at the valence-band top, the formation energies, in the order in which the donors would pin it, are 4.91 eV for the C vacancy (2+), 5.05 eV for the C vacancy (+, spin 1/2), 10.66 eV for interstitial C (2+) and 10.48 eV for interstitial C (+, spin 1/2). Where a defect costs more at a greater charge, by these energies it never takes that charge with the Fermi level in the gap. Around the C vacancy (2+), its 4 nearest C (at first 1.54 Å away) move about 0.15 Å outwards.", "n-type limit: −1.04 eV, counted from the conduction-band bottom into the gap, and so inside the band. Only with the Fermi level there would the C vacancy (4−) and the C vacancy (3−, spin 1/2) cost nothing. This is in the same growth.", "In that growth, with the Fermi level at the conduction-band bottom, the formation energies, in the order in which the acceptors would pin it, are 4.15 eV for the C vacancy (4−), 3.12 eV for the C vacancy (3−, spin 1/2), 2.72 eV for the C vacancy (2−, spin 1), 3.32 eV for the C vacancy (−, spin 3/2), 11.07 eV for interstitial C (2−) and 10.85 eV for interstitial C (−, spin 1/2). Where a defect costs more at a greater charge, by these energies it never takes that charge with the Fermi level in the gap. Around the C vacancy (4−), its 4 nearest C (at first 1.54 Å away) move about 0.1 Å outwards.", "HSE06 often falls short in a gap this wide. DD-RSH-CAM, a hybrid whose exact exchange follows the crystal's screening in r²SCAN, puts the band edges 5.6 eV apart, by our DFT code and without spin–orbit coupling. With its edges in place of HSE06's, the same defects would give a p-type limit of −2.43 eV and an n-type limit of −0.79 eV. In our tests on four oxides and nitrides, published n-type limits lay within about 0.2 eV of DD-RSH-CAM's, and three p-type ones between the two hybrids'.", "The C vacancy (4+), the C vacancy (3+), interstitial C (4+) and interstitial C (3+) are left out, since each doesn't hold that charge here, and takes electrons from the valence band or from distant atoms. Interstitial C (4−) and interstitial C (3−) are left out, since each doesn't hold that charge here, and gives electrons to the conduction band or to distant atoms. Whether a defect holds a charge was tested only in PBEsol or r²SCAN, so a state that is left out might be held with the Fermi level between r²SCAN's band edge and HSE06's. Both limits lie beyond r²SCAN's own band edges, so such a state could pin the Fermi level sooner. Far inside a band, a charge state that wasn't calculated can form first. So may one that the defect doesn't hold at the band's edge. Such a limit can therefore be too hopeful, by up to about 1 eV.", "The remaining notes are on the crystal's structure and ground state.", "Another structure of this formula, a measured one (COD 1200018) in space group R-3m, whose strongest bonds, judged by their lengths, form layers, lies 113 meV per atom below the crystal."]}, "run_times": {"this_property": ["Our DFT code, r²SCAN single point (2 atoms, 9×9×9 k-mesh): 3 s on 4 vCPUs (AMD EPYC).", "Our DFT code, HSE06 single point with band energies (2 atoms, 432 k-points, bands at 2 k-points): 3 s on 16 vCPUs (Intel Xeon).", "Our DFT code, r²SCAN single point with band energies (2 atoms, 12×12×12 k-mesh, bands at 4 k-points): 2 s on 4 vCPUs (AMD EPYC).", "Our DFT code, r²SCAN DFPT Γ-point phonons, permittivity and Born charges with their ground state (2 atoms, 9×9×9 k-mesh, 9×9×9 k-mesh for the density and further k-points of its own for the field's response): 4 s on 4 vCPUs (AMD EPYC).", "pydefect, finite-size charge corrections, 47 runs: 1 to 4 s each on 4 vCPUs (AMD EPYC), summing to 95 s.", "Our DFT code, r²SCAN DFPT permittivity and Born charges with their ground state (2 atoms, 9×9×9 k-mesh, 9×9×9 k-mesh for the density and further k-points of its own for the field's response): 3 s on 4 vCPUs (Intel Xeon 6975P-C).", "Our DFT code, RPA@r²SCAN dielectric matrix at one q-point with its ground state (2 atoms, 3×3×3 k-mesh, 101 empty bands, 150 eV screening cutoff): 1 s on 4 vCPUs (AMD EPYC).", "Our DFT code, DD-RSH-CAM single point (2 atoms, 432 k-points): 1 s on 16 vCPUs (AMD EPYC).", "Our DFT code, DD-RSH-CAM's screened stand-in single point with band energies (2 atoms, 432 k-points, bands at 2 k-points): 2 s on 16 vCPUs (AMD EPYC).", "Its runs, timed or not, include those on the perfect crystal, and any on an element, but not those behind its hull of competing phases."]}}